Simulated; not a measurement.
{"formula": "La2Co3CuGe4", "space_group": "P-4m2", "property": "plasma frequency and Fermi velocity", "method": {"name": "r²SCAN", "program": "The DFT code and BoltzTraP2 26.3.1", "known_error": "In our tests on 28 metals, its plasma frequencies missed the measured ones by 13% in the median and were mostly too high, most of all in the magnets Fe and FeSn, at 1.7 and 2.6 times the measured."}, "notes": ["BoltzTraP2 interpolated the bands from 1848 irreducible k-points. The sums over the Fermi surface are at 300 K, without spin–orbit coupling, averaged over magnetic domains. The plasma frequency is Drude's, unscreened. All electrons are taken to have one mean free path λ, which isn't calculated. Correlations that make electrons heavier are left out.", "These are the figures of the magnetic order that is given, and can change much with that order.", "The remaining notes are on the crystal's structure and ground state.", "r²SCAN puts the magnetic metals Cr, Fe and Co too low in energy beside many of their compounds, so one that has been made can seem unstable, most of all where that element is among its competing phases.", "r²SCAN can give a metal moments that are too large, or that the real one lacks, and can choose the wrong order."], "caution": "The crystal's structure or ground state is in some doubt; see the notes after the results.", "values": {"plasma_frequency_eV": 2.12, "rms_fermi_velocity_1e5_m_per_s": 2.5, "resistivity_times_mean_free_path_1e-16_ohm_m2": 29.2, "lowest_plasma_frequency_eV": 2.04, "highest_plasma_frequency_eV": 2.27, "resistivity_times_mean_free_path_along_best_axis_1e-16_ohm_m2": 26.8, "resistivity_times_mean_free_path_along_worst_axis_1e-16_ohm_m2": 30.5}, "structure": {"cell": {"a": 4.162, "c": 10.164}, "sites": [["La", "2g", 0, 0.5, 0.2452], ["Co", "1a", 0, 0, 0], ["Co", "1b", 0.5, 0.5, 0], ["Co", "1c", 0.5, 0.5, 0.5], ["Cu", "1d", 0, 0, 0.5], ["Ge", "2g", 0, 0.5, 0.6223], ["Ge", "2g", 0, 0.5, 0.8885]], "relaxed_in": "r²SCAN", "starting_structure": "a calculated one, made by putting other elements into a structure from the Materials Project or the Crystallography Open Database and relaxing it with the learned potential PET-OMat"}, "ground_state": {"method": "r²SCAN", "program": "dft", "energy_above_hull_meV_per_atom": 11, "magnetic_order": "antiferromagnetic"}, "notes_on_the_results": {"notes": ["The plasma frequency is 2.04 eV in the ab plane and 2.27 along c, with a root mean square of 2.12. On their own k-mesh, these sums have 0.49 states per eV and atom at the Fermi level.", "The resistivity times λ is 30.5 × 10⁻¹⁶ Ω m² in the ab plane and 26.8 along c, with a harmonic mean of 29.2.", "The remaining notes are on the crystal's structure and ground state.", "In its magnetic order, a distortion strains the crystal by up to 0.6%, which is averaged out in the structure that is given."]}, "run_times": {"this_property": ["r²SCAN single point with band energies, 14 runs (20 atoms, 288 k-points, spin-polarised): from 87 s (bands at 50 k-points) to 7.6 min (bands at 320 k-points) on 16 vCPUs, summing to 48 min.", "BoltzTraP2, band interpolation and Boltzmann transport, 5 runs (20 atoms, 20 bands): from 3 s (50 irreducible k-points) to 23 s (1,848 irreducible k-points) on 4 vCPUs (Intel Xeon), summing to 44 s.", "Together these used 13 vCPU-hours."]}}